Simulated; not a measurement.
{"film": "amorphous In–Zn oxide (In:Zn = 2:1)", "defect": "one H in an oxygen vacancy", "method": "Plane-wave PAW DFT in VASP 6.6.1, with the potentials In_d, Ga_d_GW, Zn, O and H, at 450 eV, in a periodic amorphous cell of about 72 metal atoms, made self-consistent at the one k-point (¼, ¼, ¼). Each run begins with a rough one in PBEsol, which in a charged cell gives a BRMIX warning, as it starts from neutral atoms. Every run is a single point at a structure that r²SCAN relaxed in our DFT code, in a cell that a learned potential had quenched. A defect's structure is a minimum from a search about one site. It needn't be the lowest there, nor its charge the stable one. The cell has one defect for about 100 O, and a uniform background cancels any charge. Its O are matched to the perfect film's by the least movement, which also names any vacant site, and a distance from the defect is from the nearest of that site and its H. r²SCAN and LAK are meta-GGAs, and HSE06 is a screened hybrid. A shift is a core electron's binding energy, as XPS sees it, less its element's mean in the perfect cell. An initial-state shift has no hole, and is that of the depth of r²SCAN's 1s level, for the metals too. A shift with the hole comes from the cost in total energy of taking an electron from one atom's O 1s, In 3d, Ga 2p or Zn 2p shell and out of the cell, while the valence electrons relax, without spin, and the atoms and the other core electrons are held. That cost less the 1s level's depth is set against its mean over eight O, or two atoms of that metal, drawn at random from the perfect cell, and the difference is added to the initial-state shift. A defect's cell is aligned with the perfect one on the levels of the half of the atoms that lie furthest from the defect. The atoms described are any hydroxyl's O, the nearest metal to any H on metal and, where electrons are trapped, the nearby metal or pair of metals whose spheres gain most s electrons in r²SCAN. Beside an H, those must also match the metals that hold the electrons in our DFT code. If that leaves no O or no metal, the most changed one is added, which is that within 4 Å whose 1s level the defect moves most, up or down. In, Ga and Zn count as bonded to O within 2.65, 2.35 and 2.5 Å, and to H within 2.45, 2.2 and 2.25, and H to O within 1.3.", "film's_making": "The film is modelled by 8 cubic, periodic and stoichiometric cells of 168 atoms, with no surface and no hydrogen of their own. A learned potential cooled each from a melt, at 30 K/ps from 1,900 to 700 K, at no pressure. Most compositions were cooled more slowly, but those like this one then tend to crystallise. r²SCAN relaxed the cells to zero pressure, though a cube keeps a shear stress of about 1 GPa, and aged them: it put a vacancy (neutral, and +2) or a proton at each O, or a hydride beside each metal atom, relaxed, undid that and relaxed again, and kept any form that was over 0.04 eV lower with no O–O or metal–metal bond. A wider search can still find lower ones. A sputtered or ALD film isn't made so, and its structure may differ.", "known_errors": "An initial-state shift can have the wrong sign beside a defect: in our first 450 or so defects, r²SCAN's hole added 0.4 to 1.0 eV at a hydroxyl, and took 0.3 to 1.0 eV from a metal with trapped electrons, 0.2 ± 0.1 from a hydride's metal and 0.1 ± 0.2 from an O beside a vacancy. Beside a charged defect that was alone, with no free carriers, the shifts would be roughly 0.2 eV higher for each positive charge and lower for each negative one, which can be 100% of them, and that isn't added. The few drawn atoms leave the zero of the shifts with a hole unsure by about 0.04 eV, or 8% of a shift of 0.5 eV. In five defects' cells, a cutoff of 600 eV or four k-points moved r²SCAN's shifts by at most 0.01 eV, or 2% of their mean size. Between gases, such shifts were within about 5% of those of PySCF with all electrons, though each metal had only two or three gases. No larger cell was tried, and no second code has repeated a film.", "lab_check": "Against hydroxyls' measured O 1s shifts in eight crystalline hydroxides and oxyhydroxides, r²SCAN's were 14% (0.16 eV) off on average, mostly too small, which passes our bar of 25%. LAK's and HSE06's were 12% off. In amorphous InGaZnO₄, ZnGa₂O₄ and ZnAl₂O₄, seven separations of O 1s from a metal's line, less the same in that metal's own oxide, were 92% (0.23 eV) off in r²SCAN, which misses that bar, though the sources themselves scatter by 0.1 to 0.3 eV. The shifts of metal–metal bonds in GaSe and InSe had the right sign and were 33% too small, but are too few for a test. No shift at a vacancy or a hydride was checked.", "series": "XPS shifts: single H atoms in oxygen vacancies in amorphous In–Zn oxide (In:Zn = 2:1)", "cell": {"name": "cell 3, site 147", "atoms_with_no_defect": "In48 Zn24 O96", "side_Å": 13.03, "film's_density_g/cm³": 6.48}, "charge": "−1", "hydrogen_is": "H on metal", "metals_about_the_vacant_site_in_the_perfect_film": "In3Zn", "atoms_within_4_Å_of_the_defect_or_described_below,_by_their_numbers_in_this_cell,_xyz_in_Å": "the vacant site: 0.60 0.08 1.48; H 167: 0.00 0.00 0.00; In 22: 0.45 -1.30 -1.10; Zn 55: -1.80 0.31 0.22; In 11: 0.93 -1.53 2.51; In 1: 2.71 0.14 1.11; O 89: -0.84 2.01 0.61; In 19: 0.14 2.12 -1.30; O 83: -1.98 -1.46 -0.55; In 32: 0.23 2.45 2.35; O 104: 2.03 1.70 -0.30; O 86: 0.77 0.47 -2.62; O 142: 2.56 -1.00 -0.81; O 103: 0.37 -2.78 0.72; O 98: 1.58 1.60 3.83; O 133: -0.78 -1.28 3.75; O 125: -2.04 1.39 -1.79; O 77: 2.85 -1.34 3.46; O 166: -2.99 0.49 1.78; Zn 68: -1.52 -3.16 0.37; O 148: -0.04 -2.86 -2.25; O 164: -1.17 2.01 4.02; In 47: -2.28 0.22 3.71; In 35: 3.04 0.73 -2.05; O 97: 3.91 1.99 1.82", "about_this_form": ["In r²SCAN this form's highest filled level lies over the conduction edge or within 0.3 eV of it, so in a larger cell the band may take its electrons.", "Its H is bonded as at charge +1, and metals nearby trap the two further electrons. Except in Ga-rich films with no In, such forms nearly always lie over their site's form at +1 in HSE06, even with the Fermi level at the conduction edge."], "atoms": [{"line": "O 1s of atom 77", "is": "the most changed O within 4 Å", "neighbours_(and_how_many_O_each_metal_has)": "In at 2.04 Å (5 O), In at 2.15 Å (4 O), In at 2.18 Å (5 O)", "from_the_defect_Å": 3.32, "in_the_perfect_film": "In at 2.11 Å (5 O), In at 2.13 Å (5 O), In at 2.32 Å (5 O), In at 2.33 Å (6 O)", "moved_from_there_Å": 0.48, "initial-state_shift_in_r²SCAN_eV": -0.23, "of_which_the_change_from_the_perfect_film_eV": -0.76, "shift_with_the_hole_eV": {"r²SCAN": -0.53, "LAK": -0.55, "HSE06": -0.59}}, {"line": "In 3d of atom 22", "is": "the nearest metal to an H on metal", "neighbours": "O at 2.01, 2.15, 2.35, 2.36 and 2.50 Å; H at 1.76 Å; nearest metal Zn at 3.07 Å", "from_the_defect_Å": 1.76, "in_the_perfect_film": "O at 2.04, 2.10, 2.23, 2.23 and 2.33 Å; nearest metal Zn at 3.02 Å", "moved_from_there_Å": 0.07, "initial-state_shift_in_r²SCAN_eV": -0.04, "of_which_the_change_from_the_perfect_film_eV": -0.41, "shift_with_the_hole_eV": {"r²SCAN": -0.25, "LAK": -0.25, "HSE06": -0.27}}, {"line": "In 3d of atom 1", "is": "a metal with a share of the trapped electrons", "neighbours": "O at 2.18, 2.21, 2.24 and 2.31 Å; nearest metal In at 2.81 Å", "from_the_defect_Å": 2.14, "in_the_perfect_film": "O at 2.16, 2.16, 2.20, 2.22, 2.25 and 2.33 Å; nearest metal In at 3.11 Å", "moved_from_there_Å": 0.08, "s_electrons_gained_in_r²SCAN": 0.13, "initial-state_shift_in_r²SCAN_eV": 0.48, "of_which_the_change_from_the_perfect_film_eV": 0.12, "shift_with_the_hole_eV": {"r²SCAN": -0.28, "LAK": -0.26, "HSE06": -0.33}}, {"line": "In 3d of atom 11", "is": "a metal with a share of the trapped electrons", "neighbours": "O at 2.13, 2.15, 2.25 and 2.25 Å; nearest metal In at 2.81 Å", "from_the_defect_Å": 1.94, "in_the_perfect_film": "O at 2.09, 2.09, 2.11, 2.17 and 2.18 Å; nearest metal Zn at 2.98 Å", "moved_from_there_Å": 0.25, "s_electrons_gained_in_r²SCAN": 0.1, "initial-state_shift_in_r²SCAN_eV": 0.48, "of_which_the_change_from_the_perfect_film_eV": 0.23, "shift_with_the_hole_eV": {"r²SCAN": -0.22, "LAK": -0.23, "HSE06": -0.24}}], "other_atoms_within_4_Å": {"columns": "the atom (and its neighbours), its distance from the defect in Å, its initial-state shift in r²SCAN, and the change in that from the perfect film, in eV", "rows": ["Zn 55 (4 O and 1 H, was 4 O) 1.84 0.43 -0.19", "O 89 (In3Zn) 2.27 0.05 0.08", "In 19 (6 O) 2.49 0.26 0.26", "O 83 (In2Zn2) 2.52 -0.23 -0.74", "In 32 (5 O, was 6 O) 2.55 0.59 0.31", "O 104 (In4) 2.67 0.15 0.31", "O 86 (In4) 2.77 -0.05 -0.19", "O 142 (In3Zn) 2.86 -0.01 -0.33", "O 103 (In3Zn) 2.90 -0.03 -0.22", "O 98 (In3Zn) 2.97 0.04 0.28", "O 133 (In3Zn) 3.00 0.65 -0.01", "O 125 (In2Zn2, was In2Zn) 3.05 0.41 0.35", "O 166 (In2Zn2) 3.51 0.19 -0.08", "Zn 68 (4 O) 3.53 0.23 -0.28", "O 148 (In3) 3.65 -0.19 0.00", "O 164 (In4) 3.65 0.56 0.08", "In 47 (5 O) 3.65 0.05 0.04", "In 35 (6 O) 3.73 -0.19 0.06", "O 97 (In3Zn) 3.83 0.13 0.16"]}, "initial-state_shifts_in_r²SCAN_of_the_cell's_95_O": {"mean_change_from_the_perfect_film_of_the_14_within_4_Å_eV": -0.08, "greatest_eV": {"here": 0.74, "at_the_same_sites_in_the_perfect_film": 0.76}, "number_over_+0.8_eV": {"here": 0, "at_the_same_sites_in_the_perfect_film": 0}}, "rough_addition_to_the_shifts_beside_the_defect_if_it_were_alone,_with_no_background_or_free_carriers,_as_a_point_charge_in_the_film's_calculated_static_permittivity_eV": -0.18, "mean_seconds_for_one_hole_on_16_vCPUs,_with_the_last_two_starting_from_r²SCAN's_orbitals": {"the start in PBEsol": 261, "r²SCAN": 434, "LAK": 562, "HSE06": 2111}, "run_times": ["r²SCAN ground state, with core levels and field gradients, in VASP, 2 runs (168 atoms): 779 to 840 s each on 16 vCPUs (Intel Xeon).", "single points with a core hole in r²SCAN, then LAK, then HSE06, in VASP, 4 runs (168 atoms): 2,355 to 3,882 s each on 16 vCPUs (AMD EPYC, Intel Xeon).", "LAK ground state, with core levels and field gradients, in VASP (168 atoms): 731 s on 16 vCPUs (Intel Xeon).", "HSE06 ground state, with core levels and field gradients, in VASP (168 atoms): 2,399 s on 16 vCPUs (Intel Xeon)."]}